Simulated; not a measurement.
{"formula": "RbNbO3", "space_group": "P4mm", "property": "point defect", "of": {"defect": "Mo on Nb's site"}, "method": {"name": "HSE06 supercell at one k-point, with the atoms held where r²SCAN left them after a search in PBEsol, and corrected for its size", "program": "VASP 6.6.1, with our DFT code for the band gap and the permittivities, and pydefect 0.10.1 for the correction"}, "notes": ["Charges from +1 to −1 were calculated, in a supercell of 50 atoms whose images lie 10.2 Å apart. There, at one mean-value k-point, away from Γ, VASP relaxed ten defect structures with PBEsol, and then, with r²SCAN, the best at each charge that the defect held. A relaxation stops, often at its first step in the second functional, once it is predicted to gain under 4 meV more in the first or 8 meV in the second, and that gain is counted. One that runs out of steps may have up to 50 meV left. The size correction (after Kumagai and Oba) uses a static permittivity of 6 to 42 by axis.", "Only the nearest neighbours are listed, so longer bonds may be left out.", "In such a compound of Nb, HSE06's gap may be too wide as well as too narrow, and the levels' depths err with it.", "The remaining notes are on the crystal's structure and ground state.", "The measured crystal that matches it was made under high pressure, and may be only metastable at normal pressure.", "A real form can lie above another if it is made at high pressure or temperature. DFT can also misrank two forms, as r²SCAN puts rutile above anatase, and hcp Co above bcc.", "The gap in r²SCAN is typically 20 to 30% too narrow, by our tests."], "caution": "Some of these results are doubtful; see the notes after them.", "structure": {"cell": {"a": 3.837, "c": 5.506}, "sites": [["Rb", "1a", 0, 0, 0], ["Nb", "1b", 0.5, 0.5, 0.5083], ["O", "1b", 0.5, 0.5, 0.1854], ["O", "2c", 0.5, 0, 0.5974]], "relaxed_in": "r²SCAN", "starting_structure": "a measured one from the Crystallography Open Database"}, "values": {"host_band_gap_eV": 3.06, "stable_charges": [1, 0], "further_charges_may_be_stable": true, "transition_levels": [{"charges": "+1/0", "above_valence_band_eV": 2.26, "below_conduction_band_eV": 0.8}]}, "ground_state": {"method": "r²SCAN", "program": "our DFT code", "energy_above_hull_meV_per_atom": 19, "magnetic_order": "none"}, "notes_on_the_results": {"notes": ["VASP then ran HSE06 on three of the defect's structures and on the perfect cell, with the atoms held. Those are the states that were stable in r²SCAN or might become so, with any other spin that lay lowest in PBEsol but that neither of the two could hold, and the hybrid hasn't tested any other charge. The valence-band top is the perfect cell's highest level, moved by r²SCAN's step from its k-point to the true top, and the gap of 3.1 eV is HSE06's by our DFT code.", "As the Fermi level rises through the gap, the defect's charge goes from +1 to 0. (+1/0) lies 2.26 eV above the valence-band top and 0.80 eV below the conduction-band bottom. No negative state was found to be stable in the gap (but no starting structure put a second electron into the first one's distortion).", "Counting from the valence-band top, the study from r²SCAN's energies, in the same gap, has (+1/0) at 2.18 eV. That study's energy at a charge of 0 isn't plain r²SCAN's, whose self-interaction tends to spread a carrier. The trapped electron's energy is taken from its orbital, as calculated in the same structure without that carrier. Not all of that study's levels are settled.", "At a charge of +1, it has 5 O at 1.72 to 1.89 Å, where Nb had 5 O at 1.78 to 1.98 Å. At a charge of 0, with one unpaired electron and 54% of the atoms' spin on one Mo, it has 5 O at 1.72 to 1.93 Å, where Nb had 5 O at 1.78 to 1.98 Å.", "With self-interaction taken out, the study in r²SCAN traps an electron 0.88 eV from the conduction-band bottom, at a charge of 0. Methods can differ by half an eV or more on such a carrier, even on one structure.", "Where Mo has a partly filled d or f shell, its levels are less sure, since its structures and spins come from semilocal functionals, and a hybrid too can misplace such a shell. At a charge of −1 the extra electrons spread widely from each of the search's usual starting structures that settled in PBEsol, whose conduction band lies too low. So four distorted starting structures were relaxed again at a k-point where that band lies 1.02 eV higher. None gave a settled structure with those electrons localised in the gap. A DX centre isn't ruled out.", "The remaining notes are on the crystal's structure and ground state.", "The crystal's relaxation moved far from the starting structure.", "Its volume ends 17% larger and its cell's c ends 28% longer than in the measured structure from which it began, which is beyond the usual error.", "The crystal lies 19 meV per atom above another structure of this formula, a measured one (COD 1530739) in space group P-1."], "on_the_method": {"known_error": "Twenty donors' levels were 0.13 eV from measured ones on average, but the eight deeper than 0.1 eV were 0.3 off and the worst 1.2."}}, "run_times": {"this_property": ["Our DFT code, r²SCAN single point (5 atoms, 100 k-points): 6 s on 4 vCPUs (Intel Xeon).", "Our DFT code, HSE06 single point with band energies (5 atoms, 108 k-points, bands at 2 k-points): 11 s on 16 vCPUs (AMD EPYC).", "Our DFT code, r²SCAN single point with band energies (5 atoms, 216 k-points, bands at 4 k-points): 11 s on 4 vCPUs (Intel Xeon).", "Our DFT code, r²SCAN DFPT Γ-point phonons, permittivity and Born charges with their ground state (5 atoms, 100 k-points, further k-points of its own for the field's response): 63 s on 4 vCPUs (Intel Xeon).", "pydefect, finite-size charge corrections, 15 runs: 1 to 3 s each on 4 vCPUs, summing to 31 s.", "Its runs, timed or not, include those on the perfect crystal, and the semilocal search for the defect's structures."]}}